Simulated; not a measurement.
{"formula": "CaZrO3", "space_group": "Pbam", "property": "band gap", "method": {"name": "HSE06, without phonons or spin–orbit coupling, but for the values that name the coupling", "program": "dft", "known_error": "In our tests on crystals other than halides to which it gave 4 to 6 eV, HSE06 missed 14 measured band gaps by 0.4 eV on average, nearly always too narrow, and 28 edges of absorption by as much, either way."}, "structure": {"cell": {"a": 5.755, "b": 11.331, "c": 8.026}, "sites": [["Ca", "4g", 0.2116, 0.1371, 0], ["Ca", "4h", 0.2447, 0.112, 0.5], ["Zr", "8i", 0.2421, 0.3746, 0.2502], ["O", "4e", 0, 0, 0.3108], ["O", "4f", 0, 0.5, 0.32], ["O", "4g", 0.2315, 0.932, 0], ["O", "4h", 0.2461, 0.8166, 0.5], ["O", "8i", 0.0235, 0.7413, 0.1851]], "relaxed_in": "r²SCAN", "starting_structure": "a calculated one from the Materials Project"}, "values": {"band_gap_eV": 5.33, "gap_type": "direct", "valence_top_at": "Γ", "conduction_bottom_at": "Γ", "least_direct_gap_eV": 5.33, "band_gap_with_spin_orbit_eV": 5.33}, "ground_state": {"method": "r²SCAN", "program": "dft", "energy_above_hull_meV_per_atom": 27, "band_gap_eV": 4.3, "magnetic_order": "none"}, "notes_on_the_results": {"notes": ["Spin–orbit coupling doesn't change the gap in r²SCAN on this structure, and so is taken not to change HSE06's.", "The remaining notes are on the crystal's structure and ground state.", "The crystal's relaxation began in space group Pba2 with 40 atoms in the primitive cell, and ended within 0.03 Å of the higher symmetry of space group Pbam.", "The crystal lies 27 meV per atom above another structure of this formula, a measured one (COD 1532747) in space group Pnma."]}, "run_times": {"this_property": ["HSE06 single point with band energies (40 atoms, 18 k-points, bands at 7 k-points): 63 s on 16 vCPUs (AMD EPYC).", "r²SCAN+SOC single point with band energies (40 atoms, 16 k-points, with a search for the band edges over many further k-points): 42 s on 16 vCPUs (AMD EPYC).", "Together these used 28 vCPU-minutes.", "Of these, the runs added for a study of the band edges with spin–orbit coupling (methods run: r²SCAN+SOC) used 11 vCPU-minutes.", "A calculation may also rest on runs that weren't added for it."]}}